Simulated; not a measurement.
{"formula": "Nb3Fe8Cu", "space_group": "R3m", "property": "relaxed structure and formation energy", "method": {"name": "r²SCAN", "program": "dft", "known_error": "On magnetic metals in our tests, it missed measured formation enthalpies by 0.08 eV per atom and volumes by 2% on average. Its competing phases and elements may have used any of our builds. Put on one zero, their energies agreed within 0.13 meV per atom in nine of ten, but about one magnetic run in fifty ended in another state."}, "notes": ["A learned potential took the relaxation's first steps, and DFT finished it. No distortion of lower symmetry was looked for, except any that an order of spins or orbitals brings, so the crystal may be unstable against one.", "The hull is built from a list of measured and predicted phases of these elements, in the same method. Most of those were relaxed by a learned potential and then loosely by DFT, which in a few left the potential's cell as it was.", "In our tests the cohesive energies of 22 transition metals missed by 0.4 eV per atom on average, and a compound carries its elements' errors in proportion.", "The states at the Fermi level are averaged over about 0.1 eV.", "A label such as Nb1 counts that element's sites, in the structure's order.", "The formation energy is relative to bcc Nb, ferromagnetic bcc Fe and fcc Cu.", "Our list of phases has no other structure of this formula, so none was compared.", "r²SCAN puts the magnetic metals Cr, Fe and Co too low in energy beside many of their compounds, so one that has been made can seem unstable, most of all where that element is among its competing phases. In our tests, the formation energies of CoSb, Co₂P, Zr₂Co, HfCo₂, FeGe, FeSi and Cr₃Si lay about 0.1 to 0.2 eV per atom above measured ones, but those of Pt's alloys with Cr or Fe (CrPt₃, FePt, FePt₃ and Fe₃Pt) lay about as far below.", "r²SCAN can give a metal moments that are too large, or that the real one lacks, and can choose the wrong order."], "structure": {"cell": {"a": 4.811, "c": 23.656}, "sites": [["Nb", "3a", 0, 0, 0], ["Nb", "3a", 0, 0, 0.1271], ["Nb", "3a", 0, 0, 0.5073], ["Fe", "3a", 0, 0, 0.3149], ["Fe", "3a", 0, 0, 0.8146], ["Fe", "9b", 0.1663, 0.8337, 0.3976], ["Fe", "9b", 0.1673, 0.8327, 0.8988], ["Cu", "3a", 0, 0, 0.6281]], "relaxed_in": "r²SCAN", "before_relaxation": {"source": "a calculated one from the Alexandria database", "space_group": "R3m", "cell": {"a": 4.788, "c": 23.422}, "sites": [["Nb", "3a", 0, 0, 0], ["Nb", "3a", 0, 0, 0.1271], ["Nb", "3a", 0, 0, 0.5092], ["Fe", "3a", 0, 0, 0.316], ["Fe", "3a", 0, 0, 0.8158], ["Fe", "9b", 0.167, 0.833, 0.3991], ["Fe", "9b", 0.1675, 0.8325, 0.8995], ["Cu", "3a", 0, 0, 0.6301]]}}, "values": {"formation_energy_eV_per_atom": 0.032, "energy_above_hull_meV_per_atom": 54, "cohesive_energy_eV_per_atom": 5.01, "band_gap_eV": 0.0, "states_at_fermi_level_per_eV_per_atom": 0.79, "unenhanced_sommerfeld_coefficient_mJ_per_K2_per_mol_of_atoms": 1.86, "density_g_per_cm3": 8.29, "volume_Å3_per_atom": 13.17, "magnetic_order": "ferrimagnetic", "kind_of_order_is_decided_in_this_method": true, "net_moment_μB_per_formula_unit": 15.52, "dimensions_of_bonding": 3, "is_polar": true, "nearest_neighbours_Å": {"Fe–Fe": 2.4, "Nb–Fe": 2.77, "Fe–Cu": 2.8}, "neighbours": {"Nb1": "12 Fe (3 at 2.77, 3 at 2.81 and 6 at 2.85 Å), 3 Cu at 2.92 Å and 1 Nb at 3.01 Å", "Nb2": "12 Fe (3 at 2.82, 6 at 2.83 and 3 at 2.84 Å) and 4 Nb (3 at 2.99 and 1 at 3.01 Å)", "Nb3": "12 Fe (6 at 2.77, 3 at 2.84 and 3 at 2.94 Å), 1 Cu at 2.86 Å and 3 Nb at 2.99 Å", "Fe1": "6 Fe at 2.40 Å, 3 Nb at 2.81 Å and 3 Cu at 2.82 Å [icosahedron]", "Fe2": "6 Fe (3 at 2.42 and 3 at 2.43 Å) and 6 Nb (3 at 2.82 and 3 at 2.84 Å) [icosahedron]", "Fe3": "6 Fe (3 at 2.40, 2 at 2.41 and 1 at 2.42 Å), 1 Cu at 2.80 Å and 5 Nb (2 at 2.83, 2 at 2.85 and 1 at 2.94 Å) [icosahedron]", "Fe4": "6 Fe (3 at 2.40, 2 at 2.41 and 1 at 2.43 Å), 4 Nb (3 at 2.77 and 1 at 2.84 Å) and 2 Cu at 2.83 Å [icosahedron]", "Cu": "12 Fe (3 at 2.80, 3 at 2.82 and 6 at 2.83 Å) and 4 Nb (1 at 2.86 and 3 at 2.92 Å)"}, "lowest_mixture_of_other_formulas": [{"formula": "NbFe5", "space_group": "F-43m", "share_of_atoms": 0.663, "formation_energy_eV_per_atom": -0.019, "structure_is_from": "Alexandria"}, {"formula": "Nb6Fe7", "space_group": "R-3m", "share_of_atoms": 0.212, "formation_energy_eV_per_atom": -0.033, "structure_is_from": "the Materials Project"}, {"formula": "NbCu2", "space_group": "P6/mmm", "share_of_atoms": 0.125, "formation_energy_eV_per_atom": -0.02, "structure_is_by_analogy": true}], "energy_above_that_mixture_meV_per_atom": 54}, "run_times": {"relaxation_and_ground_state": ["The learned potential PET-OMat, first guess at the structure, which DFT may not use (12 atoms): 7 s on 4 vCPUs (AMD EPYC).", "r²SCAN single point, 2 runs (12 atoms, spin-polarised): 48 s (64 k-points) and 86 s (256 k-points, light settings) on 4 vCPUs (AMD EPYC).", "r²SCAN relaxation, 2 runs (12 atoms, 256 k-points, spin-polarised, 6 steps): 25 to 51 s each on 16 vCPUs (AMD EPYC).", "r²SCAN single point, 19 runs (12 atoms, 256 k-points, light settings): from 16 s to 46 s (spin-polarised) on 4 vCPUs (AMD EPYC), summing to 10 min.", "r²SCAN single point, 56 runs (spin-polarised): from 18 s (12 atoms, 256 k-points, light settings) to 2.9 min (24 atoms, 128 k-points, light settings) on 16 vCPUs (AMD EPYC), summing to 35 min.", "r²SCAN single point with band energies (12 atoms, 500 k-points, bands at 154 k-points, spin-polarised): 42 s on 16 vCPUs (AMD EPYC).", "Together these used 11 vCPU-hours."]}}